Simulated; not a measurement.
{"formula": "Sr3CaMn2O8", "space_group": "P4mm", "property": "phonon spectrum", "method": {"name": "harmonic phonons by finite displacements in r²SCAN+U", "program": "The DFT code for the forces and phonopy 4.13 for the interpolation, with our own scripts for the force constants and sums", "known_error": "In our tests of r²SCAN on magnetic insulators, mostly with a U, the highest optical frequency at Γ, without any longitudinal shift, was typically 1% from the measured one and at worst 35% (17 crystals), and the entropy, which lacks the spins' part, up to 22% too low (4)."}, "notes": ["The force constants are from frozen waves at 6 distinct wavevectors, on a superlattice that is at least 7 Å across.", "Its magnetic state has less symmetry than its space group, as has any distortion that comes with it, which can split modes, and where it makes two kinds of one named point, the softer is listed.", "The LO–TO splitting is from Born charges and ε∞ found by perturbation theory with PBEsol+U, on the crystal as relaxed in PBEsol+U, with a U of 3.9 eV on Mn, so the longitudinal modes and the highest frequency are less sure than the rest.", "The optical frequencies at Γ are without the shift of the longitudinal modes.", "On a superlattice under 10 Å across the displacements may be off by 5% or more, since it has few of the long waves on which they rest.", "The sums over the modes are given whether or not the crystal survives to each temperature, and leave out anharmonicity, thermal expansion and the spins' part.", "An instability between the calculated wavevectors could be missed, as could a weak one to a uniform strain.", "The Debye temperature is that of a Debye spectrum with the same mean frequency, and can lie far from the usual one, which rests on the sound waves.", "The dispersion's lines are in the reciprocal axes of the conventional cell, and run from Γ up to the wave that doubles the primitive cell. A point with * is interpolated, which is least sure for the lowest branches, and can make a real mode imaginary. At ζ = 0 the longitudinal modes have their shift for that direction. On a superlattice under 10 Å across, a low mode with * can be off by half or more, as one was in our test of HfVGe. The moments make some equivalent directions unlike. Each line is only one of those, and its indices don't say which.", "The remaining notes are on the crystal's structure and ground state.", "In our tests on oxides, the gap in r²SCAN with a U missed measured ones by 0.5 eV on average, and was about as often too wide as too narrow.", "r²SCAN+U can choose the wrong magnetic order, or give one to a crystal that really has none."], "values": {"has_imaginary_modes": false, "highest_frequency_cm-1": 813, "optical_frequencies_at_gamma_cm-1": [78, 78, 116, 116, 136, 136, 154, 160, 160, 189, 194, 194, 217, 229, 255, 269, 269, 292, 292, 305, 306, 306, 316, 316, 328, 328, 329, 332, 332, 389, 439, 460, 531, 536, 536, 550, 550, 569, 646], "highest_longitudinal_frequency_at_gamma_cm-1": 725, "frequencies_at_zone_boundary_cm-1": {"M": [33, 53, 53, 143, 143, 154, 154, 154, 157, 163, 168, 168, 182, 182, 183, 216, 226, 226, 275, 275, 308, 308, 309, 322, 405, 405, 413, 416, 416, 436, 446, 457, 457, 464, 464, 468, 473, 556, 628, 642, 801, 813], "A": [33, 55, 55, 145, 145, 151, 151, 156, 161, 163, 163, 163, 179, 196, 196, 211, 212, 214, 286, 286, 301, 301, 309, 322, 406, 408, 408, 413, 413, 442, 443, 458, 458, 463, 463, 467, 476, 557, 628, 642, 801, 813], "Z": [47, 47, 52, 52, 91, 94, 125, 125, 133, 133, 160, 160, 194, 194, 203, 230, 233, 269, 269, 269, 292, 292, 305, 306, 306, 317, 317, 328, 328, 329, 331, 332, 440, 446, 532, 536, 536, 550, 550, 558, 598, 683], "X": [104, 120, 122, 125, 132, 133, 137, 153, 161, 163, 180, 182, 207, 215, 216, 223, 248, 250, 287, 310, 321, 321, 322, 323, 340, 347, 348, 350, 379, 386, 410, 435, 449, 474, 475, 506, 508, 510, 525, 578, 758, 772], "R": [109, 120, 123, 125, 132, 133, 137, 150, 152, 165, 180, 184, 205, 216, 222, 233, 250, 251, 287, 298, 315, 319, 320, 323, 340, 347, 348, 350, 383, 387, 421, 440, 445, 465, 474, 506, 509, 512, 525, 579, 758, 772]}, "dispersion_cm-1": {"(ζ, 0, 0)": {"ζ = 0": [0, 0, 0, 78, 78, 116, 117, 137, 138, 153, 160, 172, 189, 194, 202, 217, 229, 255, 269, 269, 292, 293, 305, 306, 306, 316, 317, 328, 329, 331, 332, 389, 439, 448, 460, 531, 536, 543, 550, 569, 646, 724], "ζ = 1/4*": [87, 93, 104, 110, 122, 133, 135, 141, 156, 167, 167, 180, 197, 202, 212, 226, 247, 255, 258, 277, 280, 306, 307, 314, 331, 334, 335, 341, 357, 371, 392, 398, 440, 463, 472, 492, 517, 523, 538, 588, 724, 752], "ζ = 1/2": [104, 120, 122, 125, 132, 133, 137, 153, 161, 163, 180, 182, 207, 215, 216, 223, 248, 250, 287, 310, 321, 321, 322, 323, 340, 347, 348, 350, 379, 386, 410, 435, 449, 474, 475, 506, 508, 510, 525, 578, 758, 772]}, "(ζ, ζ, 0)": {"ζ = 0": [0, 0, 0, 78, 78, 116, 117, 137, 138, 153, 160, 172, 189, 194, 202, 217, 229, 255, 269, 269, 292, 293, 305, 306, 306, 316, 317, 328, 329, 331, 332, 389, 439, 448, 460, 531, 536, 543, 550, 569, 646, 724], "ζ = 1/4*": [107, 114, 118, 128, 130, 142, 147, 150, 152, 174, 180, 189, 190, 215, 225, 228, 241, 257, 262, 263, 280, 283, 296, 300, 359, 377, 381, 384, 390, 397, 398, 410, 435, 455, 472, 484, 495, 565, 573, 581, 748, 764], "ζ = 1/2": [33, 53, 53, 143, 143, 154, 154, 154, 157, 163, 168, 168, 182, 182, 183, 216, 226, 226, 275, 275, 308, 308, 309, 322, 405, 405, 413, 416, 416, 436, 446, 457, 457, 464, 464, 468, 473, 556, 628, 642, 801, 813]}, "(0, 0, ζ)": {"ζ = 0": [0, 0, 0, 78, 78, 116, 116, 136, 137, 154, 160, 160, 190, 194, 194, 217, 241, 269, 269, 271, 292, 292, 305, 306, 306, 316, 317, 328, 328, 329, 332, 332, 436, 449, 526, 536, 537, 550, 550, 568, 582, 675], "ζ = 1/4*": [25, 25, 47, 69, 69, 121, 121, 133, 135, 135, 160, 160, 194, 194, 199, 222, 239, 269, 269, 270, 292, 292, 305, 306, 306, 317, 317, 328, 328, 329, 331, 332, 438, 448, 529, 536, 537, 550, 550, 561, 591, 679], "ζ = 1/2": [47, 47, 52, 52, 91, 94, 125, 125, 133, 133, 160, 160, 194, 194, 203, 230, 233, 269, 269, 269, 292, 292, 305, 306, 306, 317, 317, 328, 328, 329, 331, 332, 440, 446, 532, 536, 536, 550, 550, 558, 598, 683]}}, "density_of_states": {"bin_width_cm-1": 50, "percent_of_modes": [0, 3, 15, 13, 11, 9, 10, 8, 10, 7, 4, 4, 1, 0, 1, 3, 0]}, "mean_frequency_cm-1": 318, "mean_frequency_by_element_cm-1": {"Sr": 157, "Ca": 187, "Mn": 331, "O": 392}, "debye_temperature_of_the_mean_frequency_K": 611, "widest_gap_cm-1": 0, "zero_point_energy_meV_per_atom": 59.2, "vibrational_free_energy_meV_per_atom": {"50 K": 59, "100 K": 58, "200 K": 48, "298 K": 31, "600 K": -60, "1000 K": -237}, "vibrational_entropy_J_per_K_mol_atoms": {"50 K": 1.0, "100 K": 4.7, "200 K": 13.3, "298 K": 20.7, "600 K": 36.1, "1000 K": 48.4}, "isochoric_heat_capacity_J_per_K_mol_atoms": {"50 K": 2.7, "100 K": 8.6, "200 K": 16.5, "298 K": 20.1, "600 K": 23.5, "1000 K": 24.4}, "isochoric_specific_heat_at_298_K_J_per_g_K": 0.521, "mean_on_site_force_constant_N_per_m": {"Sr": 142, "Ca": 96, "Mn": 402, "O": 171}, "rms_displacement_along_one_axis_at_298_K_Å": {"Sr": 0.067, "Ca": 0.09, "Mn": 0.052, "O": 0.086}, "rms_displacement_along_one_axis_at_0_K_Å": {"Sr": 0.037, "Ca": 0.051, "Mn": 0.034, "O": 0.058}, "rms_displacement_by_axis_at_298_K_Å": {"Sr": {"c": 0.062, "perpendicular to c": 0.07}, "Ca": {"c": 0.07, "perpendicular to c": 0.099}, "Mn": {"c": 0.056, "perpendicular to c": 0.049}, "O": {"c": 0.085, "perpendicular to c": 0.087}}}, "structure": {"cell": {"a": 3.765, "c": 12.336}, "sites": [["Sr", "1a", 0, 0, 0], ["Sr", "1a", 0, 0, 0.292], ["Sr", "1b", 0.5, 0.5, 0.5061], ["Ca", "1b", 0.5, 0.5, 0.7916], ["Mn", "1a", 0, 0, 0.6535], ["Mn", "1b", 0.5, 0.5, 0.1448], ["O", "1a", 0, 0, 0.4952], ["O", "1a", 0, 0, 0.8066], ["O", "1b", 0.5, 0.5, 0.3029], ["O", "1b", 0.5, 0.5, 0.9855], ["O", "2c", 0.5, 0, 0.1457], ["O", "2c", 0.5, 0, 0.6557]], "relaxed_in": "r²SCAN+U (U = 1.7 eV on Mn)", "starting_structure": "a calculated one from the Materials Project"}, "ground_state": {"method": "r²SCAN+U", "program": "dft", "energy_above_hull_meV_per_atom": 14, "magnetic_order": "antiferromagnetic"}, "notes_on_the_results": {"notes": ["The zone's boundary is listed only where a wave doubles the cell. The softest mode there has 100% of its kinetic energy on O, and moves the atoms mostly perpendicular to c. O moves furthest.", "The spectrum has no gap wider than 6 cm⁻¹.", "The forces are those of its calculated antiferromagnetic order at 0 K."]}, "run_times": {"this_property": ["r²SCAN+U single point, 113 runs (spin-polarised): from 14 s (28 atoms, 64 k-points) to 67 s (56 atoms, 32 k-points) on 16 vCPUs (AMD EPYC), summing to 71 min.", "PBEsol+U single point (28 atoms, 32 k-points, spin-polarised): 25 s on 4 vCPUs (AMD EPYC).", "PBEsol+U single point, 2 runs (28 atoms, spin-polarised): 19 s (100 k-points) and 22 s (128 k-points) on 16 vCPUs (AMD EPYC).", "PBEsol+U relaxation (28 atoms, 64 k-points, spin-polarised, 6 steps): 34 s on 16 vCPUs (AMD EPYC).", "PBEsol+U single point with band energies, 2 runs (28 atoms, 100 k-points, spin-polarised): 19 s (bands at 5 k-points) and 66 s (bands at 94 k-points) on 16 vCPUs (AMD EPYC).", "PBEsol+U DFPT permittivity and Born charges with their ground state (28 atoms, 64 k-points, further k-points of its own for the field's response, spin-polarised): 1.7 min on 16 vCPUs (AMD EPYC).", "phonopy, phonon spectrum and thermal properties from given force constants (14 atoms): 3 s on 4 vCPUs (AMD EPYC).", "phonopy, phonon density of states from given force constants (14 atoms): 2 s on 4 vCPUs (AMD EPYC).", "phonopy, phonon dispersion from given force constants (14 atoms): 2 s on 4 vCPUs (AMD EPYC).", "Together these used 20 vCPU-hours."]}}